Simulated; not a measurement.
{"formula": "AlReCl8", "space_group": "Cmcm", "property": "relaxed structure and formation energy", "method": {"name": "r²SCAN+rVV10", "program": "dft", "known_error": "On crystals of molecules or chains in our tests, it missed measured formation enthalpies by 0.07 eV per atom and volumes by 3% on average. Its competing phases and elements may have used any of our builds. Put on one zero, their energies agreed within 0.13 meV per atom in nine of ten, but about one magnetic run in fifty ended in another state."}, "notes": ["The values with spin–orbit coupling rest on a further run, with no atom moved and the spins started along c. All the others leave it out.", "The hull is built from a list of measured and predicted phases of these elements, in the same method. Most of those were relaxed by a learned potential and then loosely by DFT, which in a few left the potential's cell as it was.", "In our tests the cohesive energies of 22 transition metals missed by 0.4 eV per atom on average, and a compound carries its elements' errors in proportion.", "The cohesive energy is relative to free atoms, and not to free molecules.", "A label such as Cl1 counts that element's sites, in the structure's order.", "The formation energy is relative to fcc Al, hcp Re and Cl₂ molecules.", "Our list of phases has no other structure of this formula, so none was compared.", "Its two gaps alone don't show whether spin–orbit coupling has inverted the bands.", "Without a U, the gap in r²SCAN+rVV10 of a compound with moments on an open d shell can be several times too narrow.", "The magnetic orders were compared without spin–orbit coupling, which is strong on Re, and can change which is lowest.", "r²SCAN+rVV10 can choose the wrong magnetic order, or give one to a crystal that really has none."], "caution": "Some of these results are doubtful; see the notes after them.", "structure": {"cell": {"a": 7.798, "b": 16.683, "c": 7.925}, "sites": [["Al", "4c", 0, 0.183, 0.25], ["Re", "4c", 0, 0.3875, 0.25], ["Cl", "8f", 0, 0.1164, 0.0263], ["Cl", "8f", 0, 0.3663, 0.5318], ["Cl", "8g", 0.2128, 0.272, 0.25], ["Cl", "8g", 0.2089, 0.4779, 0.25]], "relaxed_in": "r²SCAN+rVV10", "before_relaxation": {"source": "a calculated one, made by putting other elements into a structure from the Materials Project or the Crystallography Open Database and relaxing it with the learned potential PET-OMat", "space_group": "Cmcm", "cell": {"a": 8.539, "b": 17.891, "c": 8.641}, "sites": [["Al", "4c", 0, 0.1927, 0.25], ["Re", "4c", 0, 0.3858, 0.25], ["Cl", "8f", 0, 0.1314, 0.0424], ["Cl", "8f", 0, 0.3718, 0.512], ["Cl", "8g", 0.1937, 0.2778, 0.25], ["Cl", "8g", 0.1947, 0.4702, 0.25]]}}, "values": {"formation_energy_eV_per_atom": -1.228, "energy_above_hull_meV_per_atom": 29, "cohesive_energy_eV_per_atom": 3.45, "band_gap_eV": 0.12, "gap_is_direct": false, "least_direct_gap_eV": 0.14, "density_g_per_cm3": 3.2, "volume_Å3_per_atom": 25.78, "magnetic_order": "ferromagnetic", "kind_of_order_is_decided_in_this_method": false, "net_moment_μB_per_formula_unit": 2.0, "formation_energy_with_spin_orbit_eV_per_atom": -1.225, "band_gap_with_spin_orbit_eV": 0.2, "dimensions_of_bonding": 0, "is_polar": false, "nearest_neighbours_Å": {"Al–Cl": 2.09, "Re–Cl": 2.22}, "neighbours": {"Al": "4 Cl (2 at 2.09 and 2 at 2.23 Å) [AlCl₄ tetrahedron, angles 96 to 116°]", "Re": "6 Cl (2 at 2.22, 2 at 2.26 and 2 at 2.54 Å) [ReCl₆ octahedron, uneven bonds, angles 81 to 96°]", "Cl1": "1 Al at 2.09 Å", "Cl2": "1 Re at 2.26 Å", "Cl3": "1 Al at 2.23 Å and 1 Re at 2.54 Å (Al–Cl–Re 91°)", "Cl4": "1 Re at 2.22 Å"}, "shortest_distances_of_other_pairs_Å": {"Al–Re": 3.41}, "lowest_mixture_of_other_formulas": [{"formula": "ReCl5", "space_group": "P2_1/c", "share_of_atoms": 0.6, "formation_energy_eV_per_atom": -0.857, "structure_is_from": "the Materials Project"}, {"formula": "AlCl3", "space_group": "C2/m", "share_of_atoms": 0.4, "formation_energy_eV_per_atom": -1.856, "structure_is_from": "the Materials Project"}], "energy_above_that_mixture_meV_per_atom": 29}, "notes_on_the_results": {"notes": ["DFT reaches this structure both by itself and after a learned potential has taken the relaxation's first steps. No distortion of lower symmetry was looked for, except any that an order of spins or orbitals brings, so the crystal may be unstable against one.", "Another state ties with parallel spins, which are shown by convention.", "Through its 4 Cl, Al shares an edge with 1 Re. Through its 6 Cl, Re shares an edge with 1 Al.", "The strongest bonds, judged by their lengths, form separate AlReCl₈ groups, and the shortest contact between those is Cl–Cl at 3.46 Å.", "The magnetic order is undecided, since the lowest states are too close to rank with confidence.", "The band gap is indirect, from the zone-boundary point k = (0, 1, 0) to a point near k = (0, 1, 0.27). At their nearest, the two edges' k-points lie 0.21 Å⁻¹ apart. Both edges of the gap belong to the majority spin. The least direct gap within one spin lies at the zone-boundary point k = (0, 1, 0). Here k is in the reciprocal axes of the conventional cell."]}, "run_times": {"relaxation_and_ground_state": ["r²SCAN+rVV10 single point, 20 runs (spin-polarised): from 7 s (40 atoms, 18 k-points, light settings) to 47 s (80 atoms, 12 k-points, light settings) on 16 vCPUs, summing to 7.1 min.", "r²SCAN+rVV10 single point (20 atoms, 36 k-points, light settings): 23 s on 4 vCPUs (Intel Xeon).", "r²SCAN+rVV10 relaxation, 6 runs (spin-polarised): from 13 s (20 atoms, 3×3×3 k-mesh, 2 steps) to 83 s (40 atoms, 72 k-points, 2 steps) on 16 vCPUs (Intel Xeon), summing to 4.3 min.", "r²SCAN+rVV10 single point with band energies, 3 runs (20 atoms, spin-polarised): from 22 s (36 k-points, bands at 18 k-points) to 57 s (144 k-points, bands at 79 k-points) on 16 vCPUs (Intel Xeon), summing to 2.0 min.", "r²SCAN+rVV10+SOC single point with band energies, 2 runs (20 atoms, 36 k-points): 50 s (with a search for the band edges over many further k-points) and 63 s (bands at 18 k-points) on 16 vCPUs (Intel Xeon).", "Together these used 4.1 vCPU-hours."]}}